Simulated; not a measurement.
{"fragment": "HCO", "formula": "CHO", "covered_by": "N(CH3)2*, 3 in the cell, or 2.7 a nm²", "face": "Mo(110)", "about": "Part of a network of reactions for the thermal atomic layer deposition of Mo on itself. The slab was cut from the crystal at rev-vdW-DF2's lattice (a = 3.149 Å), and is 6.7 Å thick, with its lowest 50% of atoms held. In rev-vdW-DF2's tests of this slab with Cl, CO and an adatom, a finer k-mesh than the energies' moved an energy of adsorption by up to 0.03 eV (1.5%), a wider cell (where the site was the same) by 0.02 eV (0.8%), and more held layers by 0.02 eV (0.9%), where the percentages are of those energies' mean size. ", "method": "Plane-wave PAW DFT in our DFT code. rev-vdW-DF2 made the structures and vibrations, from starts that learned potentials proposed, and r²SCAN+rVV10, optB88-vdW and RPBE are single points on those structures. optB88-vdW is close kin to rev-vdW-DF2, so their agreement shows little. RPBE has no dispersion, so it binds large fragments too weakly, to the slab and to each other. A star marks what is adsorbed. Energies are electronic, with no zero-point energy unless they say so. PET-MAD ran with D3 dispersion. The slab is Mo64, with its lowest 32 atoms held, in a cell of 1.12 nm² by 22.5 Å, with a dipole correction. Its k-mesh is 2×2 shifted for structures and 3×3 for energies, which are extrapolated from a Gaussian smearing of 0.2 eV. Each energy had a search for lower electronic states. rev-vdW-DF2's also tested for a magnet, and the other methods have spin only where it found one. In a bond or a structure the slab's atoms are marked (s) and the layer's (l), and z is from the slab's highest atom under the layer alone. Atoms count as bonded within 1.22 times the sum of their covalent radii plus 0.1 Å, and hollows of different stacking aren't told apart. Wavenumbers are with the slab held still, so by the reduced mass the stretch of a bond to one of its atoms is too low, by up to about half where that atom is much the lighter. The layer is held still too, so the stretch of a heavy atom's bond to one of its light atoms can be several times too low. The layer's copies are spectators, and whatever the equation names is added to them. Every structure has that same count, which stay whole on the slab but are arranged anew, and its energy is taken against the layer alone, as its own search arranged it, which needn't be the lowest way. What is added can squeeze the spectators into the rest of a small cell, which can cost more than on a wide face at this coverage. Only a metal atom that is added, bare or in a complex, may bond to spectators, and not if one of its ligands is their like. Any other bond to one counts as another species, and so as another step. Whether such a layer would form, or last at a process's temperature, isn't tested here.", "the_layer_alone_in_rev-vdW-DF2": {"copies_by_their_bonds": {"N to 2 Mo": 3}}, "known_errors": ["Against 9 binding energies of H, O and small molecules on Ru, Rh and Ir, derived from measurements, the mean absolute error was 0.33 eV (29% of the mean size) in rev-vdW-DF2, 0.49 (43%) in r²SCAN+rVV10, 0.33 (29%) in optB88-vdW and 0.29 (25%) in RPBE. In rev-vdW-DF2, all of them were too strong. RPBE's error is mostly that of NH₃ and two alkanes, which it binds too weakly or not at all. In rev-vdW-DF2, 7 differences between them of over 0.2 eV (0.61 on average) were 25% off, and 100% had the right sign. So rev-vdW-DF2 missed our pass mark (0.2 eV and 25%, with differences under 50% off and 85% right in sign). Trends between faces are barely tested. No measured case had a halogen, a precursor or a large ligand, or was on Mo or a compound.", "That check is of clean faces. Among spectators only two values were checked, water's binding among O on Ru and CO's barrier to burning among O on Rh (with 0.44 of a layer, against the measured 0.5), and the mean absolute error was 0.18 eV (20% of the mean size) in rev-vdW-DF2, 0.33 (37%) in r²SCAN+rVV10, 0.18 (21%) in optB88-vdW and 0.27 (30%) in RPBE. These are too few for a pass.", "A lower arrangement may exist. A fragment that is no step's reactant has seldom had such a start.", "Of 161 random states and tops on covered faces, a search twice as long from another seed found one lower by over 0.1 eV for 29 (18%), by 1.12 eV at most, and only a higher one for 25. It found one for 1 of the 2 that had none.", "In 14 random cases with no spin in the narrower cells, VASP's r²SCAN+rVV10 gave the saddles' heights over their two ends within 0.008 eV of this program's on average (1.0% of their mean size), and 0.04 eV at worst."], "search": "The learned potential PET-MAD relaxed 72 starts, and then 32 changes to the lowest. Some were set aside, as it broke up (7 starts). Another learned potential relaxed the lowest again. DFT relaxed 5 of the proposed structures.", "reaction": "CH4(g) + H2O(g) → HCO* + 2.5 H2(g)", "its_energy_eV": {"covered": {"rev-vdW-DF2": 0.15, "r²SCAN+rVV10": 0.22, "optB88-vdW": 0.1, "RPBE": 0.98, "range": "0.88 eV, 243% of their mean size (0.12 eV without RPBE)", "signs": "agree"}, "clean": {"rev-vdW-DF2": 0.19, "r²SCAN+rVV10": 0.25, "optB88-vdW": 0.16, "RPBE": 0.96}}, "rise_from_the_clean_face_eV": {"rev-vdW-DF2": -0.04, "r²SCAN+rVV10": -0.03, "optB88-vdW": -0.06, "RPBE": 0.02, "range": "0.08 eV, of values near zero (0.03 eV without RPBE)", "signs": "too near zero to tell"}, "in_rev-vdW-DF2": {"bonded": "C to 3 Mo; O to 2 Mo", "bonded_on_the_clean_face": "C to 3 Mo; O to 2 Mo", "bonds_to_the_slab_Å": {"C1–Mo(s)": [2.13, 2.35, 2.35], "O3–Mo(s)": [2.06, 2.19]}, "own_bonds_Å": {"C1–H2": 1.11, "C1–O3": 1.44}, "bader_charge_e": -1.22, "bader_charges_e": {"C1": -0.22, "H2": 0.03, "O3": -1.03}, "work_function_eV": {"the_layer_alone": 3.48, "with_it": 3.46}, "wavenumbers_cm-1": "181 297 336 419 472 630 838 1151 2897", "to_the_nearest_spectators_Å": ["O3–N(l) 2.99", "O3–H(l) 3.46", "C1–H(l) 3.91"], "structure_Å": "C1 0.00 0.00 1.44; H2 0.44 -0.34 2.40; O3 -0.51 1.33 1.60; Mo(s) -1.14 -0.95 -0.09; Mo(s) 1.61 -0.81 -0.07; Mo(s) 0.74 1.69 0.00; Mo(s) -2.04 1.69 0.07; N(l) -3.47 1.68 1.77; H(l) 0.11 4.70 2.06; H(l) -0.45 -3.84 2.03"}, "run_times": ["a search for a fragment's layers with the learned potential PET-MAD (136 atoms): 2,316 s on 16 vCPUs (AMD EPYC).", "anneals by molecular dynamics, and relaxations with a learned potential, and not DFT (91 atoms): 99 s on one shared H100.", "relaxations with a learned potential, and not DFT, 2 runs (91 to 94 atoms): 1 to 2 s each on one shared H100.", "rev-vdW-DF2 relaxation of a slab in our DFT code, 10 runs (91 to 94 atoms): 76 to 301 s each on 16 vCPUs (AMD EPYC, Intel Xeon).", "rev-vdW-DF2 single point on a slab in our DFT code, with a search for lower electronic states, 4 runs (91 to 94 atoms): 29 to 574 s each on 16 vCPUs (AMD EPYC, Intel Xeon).", "a search for a fragment's poses with the learned potential PET-MAD (67 atoms): 72 s on 16 vCPUs (AMD EPYC).", "a search for a fragment's poses among spectators with the learned potential PET-MAD (94 atoms): 529 s on 16 vCPUs (AMD EPYC).", "r²SCAN+rVV10 single point on a slab in our DFT code, with a search for lower electronic states, 2 runs (91 to 94 atoms): 197 to 415 s each on 16 vCPUs (Intel Xeon).", "optB88-vdW single point on a slab in our DFT code, with a search for lower electronic states, 2 runs (91 to 94 atoms): 59 to 137 s each on 16 vCPUs (Intel Xeon).", "RPBE single point on a slab in our DFT code, with a search for lower electronic states, 2 runs (91 to 94 atoms): 36 to 80 s each on 16 vCPUs (AMD EPYC, Intel Xeon).", "rev-vdW-DF2 force constants of an adsorbate by finite differences in our DFT code (94 atoms): 476 s on 16 vCPUs (Intel Xeon)."]}